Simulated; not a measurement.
{"step": "O3* → O2* + O*", "face": "Ir(211)", "about": "Part of a network of reactions for the thermal atomic layer deposition of Ir on itself. The slab was cut from the crystal at rev-vdW-DF2's lattice (a = 3.859 Å), and is 8.5 Å thick, with its lowest 50% of atoms held. It has (111) terraces three atoms wide, between (100) steps. In rev-vdW-DF2's tests of this slab with Cl, CO and an adatom, a finer k-mesh than the energies' moved an energy of adsorption by up to 0.008 eV (0.4%), a wider cell (where the site was the same) by 0.009 eV (0.5%), and more held layers by 0.02 eV (1.2%), where the percentages are of those energies' mean size.", "method": "Plane-wave PAW DFT in our DFT code. rev-vdW-DF2 made the structures and vibrations, from starts that learned potentials proposed, and r²SCAN+rVV10, optB88-vdW and RPBE are single points on those structures. optB88-vdW is close kin to rev-vdW-DF2, so their agreement shows little, and RPBE has no dispersion, so it binds large fragments too weakly. A star marks what is adsorbed. Each fragment is alone in its cell on a clean face, where a film that grows is crowded and rough. Energies are electronic, with no zero-point energy unless they say so. The slab is Ir72, with its lowest 36 atoms held, in a cell of 1.09 nm² by 25 Å, with a dipole correction. Its k-mesh is 2×2 shifted for structures and 3×3 shifted for energies, which are extrapolated from a Gaussian smearing of 0.2 eV. Each energy had a search for lower electronic states. rev-vdW-DF2's also tested for a magnet, and the other methods have spin only where it found one. Wavenumbers are with the slab held still, so by the reduced mass the stretch of a bond to one of its atoms is too low, by up to about half where that atom is much the lighter. Reactants and products are each at their lowest found, and apart, from runs that aren't among those timed here. For a metal complex that any cycle doses, a whole silane, H2, O2, O3 and N2O, that is only among the forms in which it lands from the gas. Free molecules and solids were relaxed in rev-vdW-DF2 too, in cells and meshes of their own, and each method has one cutoff for them and the slab. Atoms count as bonded within 1.22 times the sum of their covalent radii plus 0.1 Å, and hollows of different stacking aren't told apart.", "search": "The learned potential PET-MAD began 18 scans and 40 guesses with the bonds half made, and refined the lowest, which it also tried at 24 other places. Another learned potential climbed from 32 copies of the lowest tops. DFT tried 1 of the lowest paths, and a lower one may exist. Moves between sites and conformers are taken to be faster than the step. One calculator jumped between all these structures, which is the likely cause of any warning on its trajectory's energy.", "known_errors": ["Against 15 barriers of small molecules on Ru, Rh, Ir and NiAl, derived from measurements (three are those of functionals that match molecular beams, one of them RPBE), the mean absolute error was 0.41 eV (46% of the mean size) in rev-vdW-DF2, 0.50 (55%) in r²SCAN+rVV10, 0.35 (39%) in optB88-vdW and 0.16 (18%) in RPBE. On average rev-vdW-DF2 put the 7 from the gas 0.56 eV (77%) too low, the 5 splittings on the surface 0.29 eV (31%) too low and the 3 recombinations 0.28 eV (22%) too high. In rev-vdW-DF2, 29 differences between them of over 0.2 eV (0.87 on average) were 58% off, and 86% had the right sign. So rev-vdW-DF2 missed our pass mark (0.2 eV and 25%, with differences under 50% off and 85% right in sign). RPBE met it. Trends between faces are barely tested. No measured case had a halogen, a precursor or a large ligand, or was on Mo or a silicide.", "A random 162 steps were searched again on PET-MAD alone, about three times as hard and from another seed. In rev-vdW-DF2 its top was over 0.1 eV lower (about 14% of a typical barrier) in 24, and that much higher in 11. Only 10 of the lower ones were converged saddles that lead to the products, and those were at most 0.5 eV lower.", "As a test of the program alone, VASP made r²SCAN+rVV10 single points on the same structures for 1099 steps of smaller fragments without spin. Its barriers differed from our DFT code's by a mean 0.004 eV (0.6% of their mean size), and by at most 0.03."], "outcome": "On the lowest proposed path DFT found no saddle, and its start relaxed straight to the products. The top is no stationary point: DFT relaxed it with its reacting coordinates held where PET-MAD's path was highest, and with springs on any other bond within the adsorbate that was about to part.", "in_rev-vdW-DF2": {"apart": {"O3*": "O to 1 Ir (×2)", "O*": "O to 2 Ir", "O2*": "O to 1 Ir (×2)"}, "along_the_path": {"top": {"eV_against_the_top_on_the_structures_mesh": 0.0, "parting_O2–O3_Å": 1.38, "bonded": "O to 1 Ir (×2)"}, "after": {"eV_against_the_top_on_the_structures_mesh": -0.61, "parting_O2–O3_Å": 2.65, "bonded": "O to 1 Ir (×2)"}}, "at_the_top": {"bonds_to_the_slab_Å": {"O1–Ir(s)": [1.89], "O3–Ir(s)": [1.94]}, "own_bonds_Å": {"O1–O2": 1.48, "O2–O3": 1.38}, "bader_charge_e": -0.74, "bader_charges_e": {"O1": -0.4, "O2": 0.03, "O3": -0.36}, "work_function_eV": {"clean": 5.53, "with_it": 5.86}, "d_band_centre_of_the_bonded_atoms_when_clean_eV": -1.9, "largest_move_of_a_slab_atom_Å": 0.11, "wavenumbers_cm-1": "305i 39 89 160 184 427 518 569 774", "structure_Å": "O1 0.00 0.00 1.97; O2 0.89 -0.95 2.68; O3 2.01 -1.34 1.97; Ir(s) -0.17 0.07 0.09; Ir(s) 2.03 -1.72 0.07"}}, "doubts": ["Some of these results are doubtful; see the notes after them."], "notes_on_the_results": {"doubts": ["O3* has an imaginary mode, of 275i cm⁻¹, so a lower structure may lie near.", "On PET-MAD the molecule broke as it landed in 105 of 112 tries, so it probably also has a faster way to split than this one."]}, "run_times": ["a search for a fragment's poses with the learned potential PET-MAD (75 atoms): 863 s on 16 vCPUs (AMD EPYC).", "a search for a step's saddles with the learned potential PET-MAD (75 atoms): 1,674 s on 16 vCPUs (Intel Xeon).", "rev-vdW-DF2 search for a saddle and its ends in our DFT code, with the learned potential PET-MAD choosing the steps, 2 runs (75 atoms): 896 to 1,024 s each on 16 vCPUs (AMD EPYC, Intel Xeon).", "rev-vdW-DF2 relaxation of a slab in our DFT code (72 atoms): 37 s on 16 vCPUs (AMD EPYC).", "rev-vdW-DF2 single point on a slab in our DFT code, with a search for lower electronic states, 3 runs (72 to 75 atoms): 23 to 435 s each on 16 vCPUs (AMD EPYC, Intel Xeon).", "r²SCAN+rVV10 single point on a slab in our DFT code, with a search for lower electronic states, 2 runs (72 to 75 atoms): 120 to 243 s each on 16 vCPUs (AMD EPYC, Intel Xeon).", "optB88-vdW single point on a slab in our DFT code, with a search for lower electronic states, 2 runs (72 to 75 atoms): 47 to 48 s each on 16 vCPUs (AMD EPYC).", "RPBE single point on a slab in our DFT code, with a search for lower electronic states, 2 runs (72 to 75 atoms): 37 to 48 s each on 16 vCPUs (AMD EPYC).", "searches for saddles and their ends with a learned potential, and not DFT (75 atoms): 19 s on one shared H100.", "rev-vdW-DF2 force constants of an adsorbate by finite differences in our DFT code (75 atoms): 767 s on 16 vCPUs (Intel Xeon)."]}